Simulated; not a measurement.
{"formula": "Ta2Co3P", "space_group": "P6_3/mmc", "property": "magnetic ordering temperature, exchange couplings and magnons", "method": {"name": "r²SCAN linear response, with a classical Monte Carlo", "program": "The DFT code and UppASD 6.0.2"}, "notes": ["The spins are turned slightly, with all the electrons free to relax, and the energy is mapped on E = −Σ J e·e over pairs of unit vectors, so a positive J favours parallel spins.", "The model leaves out anisotropy, which can hold a collinear order against a small gain.", "The Curie–Weiss temperature is much rougher than an ordering temperature, and can have the wrong sign where couplings compete.", "A coupling's neighbours are the number of such pairs that an atom of its first site has, on average.", "The values leave out spin–orbit coupling.", "The remaining notes are on the crystal's structure and ground state.", "r²SCAN puts the magnetic metals Cr, Fe and Co too low in energy beside many of their compounds, so one that has been made can seem unstable, most of all where that element is among its competing phases."], "caution": "Some of these results are doubtful; see the notes after them.", "values": {"curie_temperature_K": null, "mean_field_temperature_K": null, "curie_weiss_temperature_K": 27, "model_keeps_the_order": false, "magnon_bandwidth_meV": null, "mean_spins_with_what_they_induce_μB": {"Ta": 0.18, "Co": 0.14}, "chief_couplings": [{"pair": "Co–Co", "distance_Å": 2.38, "neighbours": 2, "J_meV": -0.83}, {"pair": "Co–Co", "distance_Å": 2.4, "neighbours": 2, "J_meV": -0.1}, {"pair": "Ta–Co", "distance_Å": 2.68, "neighbours": 3, "J_meV": 0.2}, {"pair": "Ta–Co", "distance_Å": 2.77, "neighbours": 6, "J_meV": 0.37}, {"pair": "Ta–Co", "distance_Å": 4.38, "neighbours": 3, "J_meV": 0.29}, {"pair": "Ta–Co", "distance_Å": 4.38, "neighbours": 3, "J_meV": 0.19}, {"pair": "Ta–Ta", "distance_Å": 2.8, "neighbours": 1, "J_meV": 6.16}, {"pair": "Ta–Ta", "distance_Å": 2.91, "neighbours": 3, "J_meV": 0.62}, {"pair": "Ta–Ta", "distance_Å": 4.6, "neighbours": 1, "J_meV": -0.46}]}, "structure": {"cell": {"a": 4.786, "c": 7.404}, "sites": [["Ta", "4f", "1/3", "2/3", 0.0607], ["Co", "6h", 0.8327, 0.6654, 0.25], ["P", "2a", 0, 0, 0]], "relaxed_in": "r²SCAN", "starting_structure": "a calculated one from the Alexandria database"}, "ground_state": {"method": "r²SCAN", "program": "dft", "energy_above_hull_meV_per_atom": 56, "magnetic_order": "ferromagnetic", "kind_of_order_is_decided_in_this_method": false}, "notes_on_the_results": {"notes": ["No d or f shell in it has a moment of over 0.25 μB, so the model takes the atoms with the largest moments for its spins. Such moments needn't act as rigid spins, so its temperatures may be far off.", "In this calculation it is a metal.", "All of one atom's couplings add up to: Ta +11.4, Co +2.30 meV. The model fades them out between 12 and 24 Å, and each sum is of the faded ones, though the chief couplings are given whole.", "Cooled in UppASD, the model ends in a spiral or canted state, 0.03 meV per spin below this order. That gain is 1.1% of the cooled state's energy. In that state the Co–Co pairs at 2.38 Å that are parallel in this order have a mean cosine of +0.54, and the Ta–Co pairs at 4.38 Å that are parallel in this order have a mean cosine of +0.54.", "In a classical Monte Carlo (UppASD) the cooled state orders at 13 K, against 33 K in mean field. Since that state isn't the collinear order that was calculated, neither of its temperatures is given as a value. Couplings from small turns may not hold so far from the calculated order, so they suggest only that turning some spins would lower it. Moments this small change their size as they turn, which the model leaves out, so the temperatures may be wrong by a factor of two or more.", "The response is on a k-mesh of 847 points, with a smearing of 0.1 eV.", "A metal's distant couplings converge slowly. In our test on 142 metals of up to 16 atoms, by the force theorem, a k-mesh 1.5 times as fine, with the couplings faded out by 36 Å, changed the mean-field temperature by a median 1%. It changed those stiffnesses and magnon speeds that we would give as values by a median 3%, and one in ten by over 14%, and it reversed the order's stability against small turns in 9 of the metals.", "The remaining notes are on the crystal's structure and ground state.", "The magnetic order is undecided, since the lowest states are too close to rank with confidence. DFT often gives a metal weak moments that the real one lacks, so this one's may not be real."]}, "run_times": {"this_property": ["r²SCAN single point (12 atoms, 144 k-points, spin-polarised, light settings): 14 s on 4 vCPUs (Intel Xeon).", "r²SCAN single point with exchange couplings (12 atoms, 847 k-points, spin-polarised): 63 min on 16 vCPUs (Intel Xeon).", "UppASD, classical Heisenberg Monte Carlo temperature scan with the model's ground state (10 spins and 19,584 couplings per cell, supercells of some thousands of spins): 9.5 min on 4 vCPUs (Intel Xeon).", "Together these used 17 vCPU-hours."]}}